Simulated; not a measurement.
{"step": "CH2C(CH2)NC(CH2)N* → CH2C(CH2)N* + CH2CN*", "face": "δ-Ni₂Si(100)", "about": "Part of a network of reactions for the thermal atomic layer deposition of Ni2Si on itself. The slab was cut from the crystal at rev-vdW-DF2's lattice (a = 5.016, b = 3.715, c = 7.040 Å), and is 6.9 Å thick, with its lowest 44% of atoms held and Ni outermost. In rev-vdW-DF2 it had the lowest surface energy, by only 1 to 3%, of 57 endings of 9 low-index faces that aren't polar, each in its smallest cell, at chemical potentials midway between those of the film's equilibria with its two neighbouring solids. In rev-vdW-DF2's tests of this slab with Cl, CO and an adatom, a finer k-mesh than the energies' moved an energy of adsorption by up to 0.007 eV (0.5%), a wider cell (where the site was the same) by 0.009 eV (0.7%), and more held layers by 0.07 eV (5.0%), where the percentages are of those energies' mean size. The film is taken to be this form of the crystal, though it may grow in another, or be amorphous.", "method": "Plane-wave PAW DFT in our DFT code. rev-vdW-DF2 made the structures and vibrations, from starts that learned potentials proposed, and r²SCAN+rVV10, optB88-vdW and RPBE are single points on those structures. optB88-vdW is close kin to rev-vdW-DF2, so their agreement shows little, and RPBE has no dispersion, so it binds large fragments too weakly. A star marks what is adsorbed. Each fragment is alone in its cell on a clean face, where a film that grows is crowded and rough. Energies are electronic, with no zero-point energy unless they say so. The slab is Ni48Si24, with its lowest 32 atoms held, in a cell of 1.05 nm² by 22.5 Å, with a dipole correction. Its k-mesh is 2×2 shifted for structures and 3×3 for energies, which are extrapolated from a Gaussian smearing of 0.2 eV. Each energy had a search for lower electronic states. rev-vdW-DF2's also tested for a magnet, and the other methods have spin only where it found one. Wavenumbers are with the slab held still, so by the reduced mass the stretch of a bond to one of its atoms is too low, by up to about half where that atom is much the lighter. Reactants and products are each at their lowest found, and apart, from runs that aren't among those timed here. Atoms count as bonded within 1.22 times the sum of their covalent radii plus 0.1 Å, and hollows of different stacking aren't told apart.", "search": "The learned potential PET-MAD began 18 scans and 40 guesses with the bonds half made, and refined the lowest, which it also tried at 24 other places. Another learned potential climbed from 32 copies of the lowest tops. DFT tried 3 of the lowest paths, and a lower one may exist. Moves between sites and conformers are taken to be faster than the step. One calculator jumped between all these structures, which is the likely cause of any warning on its trajectory's energy.", "known_errors": ["Against 15 barriers of small molecules on Ru, Rh, Ir and NiAl, derived from measurements (three are those of functionals that match molecular beams, one of them RPBE), the mean absolute error was 0.41 eV (46% of the mean size) in rev-vdW-DF2, 0.50 (55%) in r²SCAN+rVV10, 0.35 (39%) in optB88-vdW and 0.16 (18%) in RPBE. On average rev-vdW-DF2 put the 7 from the gas 0.56 eV (77%) too low, the 5 splittings on the surface 0.29 eV (31%) too low and the 3 recombinations 0.28 eV (22%) too high. In rev-vdW-DF2, 29 differences between them of over 0.2 eV (0.87 on average) were 58% off, and 86% had the right sign. So rev-vdW-DF2 missed our pass mark (0.2 eV and 25%, with differences under 50% off and 85% right in sign). RPBE met it. Trends between faces are barely tested. No measured case had a halogen, a precursor or a large ligand, or was on Mo or a silicide.", "A random 162 steps were searched again on PET-MAD alone, about three times as hard and from another seed. In rev-vdW-DF2 its top was over 0.1 eV lower (about 14% of a typical barrier) in 24, and that much higher in 11. Only 10 of the lower ones were converged saddles that lead to the products, and those were at most 0.5 eV lower.", "As a test of the program alone, VASP made r²SCAN+rVV10 single points on the same structures for 1099 steps of smaller fragments without spin. Its barriers differed from our DFT code's by a mean 0.004 eV (0.6% of their mean size), and by at most 0.03."], "outcome": "The top is a saddle that was converged on DFT's forces, with a negative curvature along its mode. DFT relaxations from its two sides gave the structures before and after it. Those could stop at 0.05 eV/Å, so either may be a shelf and no true minimum.", "top_above_the_reactants_eV": {"rev-vdW-DF2": 1.05, "r²SCAN+rVV10": 1.03, "optB88-vdW": 1.05, "RPBE": 0.96, "range": "0.09 eV, 9% of their mean size (0.02 eV without RPBE)"}, "reaction_energy_eV": {"rev-vdW-DF2": -0.51, "r²SCAN+rVV10": -0.62, "optB88-vdW": -0.5, "RPBE": -0.77, "range": "0.27 eV, 45% of their mean size (0.12 eV without RPBE)", "signs": "agree"}, "rates": {"about": "By transition-state theory, at kT/h over the highest in free energy of the top and the two sides, with no tunnelling, diffusion or count of equivalent paths. Where two fragments meet, a constant is per site, and is to be multiplied by both coverages. The adsorbate's atoms vibrate harmonically on a rigid slab, with imaginary modes and those under 50 cm⁻¹ raised to that, which understates the entropy of what is loosely bound.", "°C": [200, 300, 400], "forward": {"rev-vdW-DF2_zero_point_change_to_the_top_eV": -0.09, "rev-vdW-DF2_prefactor_over_the_top_at_300_°C_per_s": "3.4e+13", "log10_rate_constant_per_s": {"rev-vdW-DF2": [3.2, 5.1, 6.4], "r²SCAN+rVV10": [3.4, 5.3, 6.6], "optB88-vdW": [3.2, 5.1, 6.5], "RPBE": [4.1, 5.9, 7.1], "range": [0.9, 0.8, 0.7], "range_without_RPBE": [0.2, 0.2, 0.2]}}, "backward": {"rev-vdW-DF2_zero_point_change_to_the_top_eV": -0.02, "rev-vdW-DF2_prefactor_over_the_top_at_300_°C_per_s": "3.2e+12", "log10_rate_constant_per_s": {"rev-vdW-DF2": [-3.9, -1.1, 1.0], "r²SCAN+rVV10": [-4.8, -1.8, 0.4], "optB88-vdW": [-3.8, -0.9, 1.1], "RPBE": [-5.7, -2.5, -0.3], "range": [1.9, 1.6, 1.4], "range_without_RPBE": [1.0, 0.9, 0.7]}}}, "in_rev-vdW-DF2": {"apart": {"CH2C(CH2)NC(CH2)N*": "C to 1 Ni (×3); N to 1 Ni and 1 Si", "CH2C(CH2)N*": "C to 1 Ni (×2); N to 2 Ni and 1 Si", "CH2CN*": "C to 1 Ni; N to 1 Ni"}, "along_the_path": {"before": {"eV_against_the_top_on_the_structures_mesh": -0.62, "parting_N8–C9_Å": 1.45, "bonded": "C to 1 Ni (×3); N to 1 Ni and 1 Si; N to 2 Ni and 1 Si"}, "top": {"eV_against_the_top_on_the_structures_mesh": 0.0, "parting_N8–C9_Å": 2.06, "bonded": "C to 1 Ni (×3); N to 1 Ni and 1 Si (×2)"}, "after": {"eV_against_the_top_on_the_structures_mesh": -0.43, "parting_N8–C9_Å": 3.42, "bonded": "C to 1 Ni (×3); N to 1 Ni and 1 Si (×2)"}}, "at_the_top": {"bonds_to_the_slab_Å": {"C1–Ni(s)": [2.06], "C4–Ni(s)": [1.99], "C5–Ni(s)": [2.07], "N8–Si(s)": [1.78], "N8–Ni(s)": [2.0], "N13–Si(s)": [1.79], "N13–Ni(s)": [1.93]}, "own_bonds_Å": {"C1–C4": 1.42, "C4–C5": 1.49, "C4–N8": 1.41, "C9–C10": 1.33, "C9–N13": 1.28}, "bader_charge_e": -2.02, "bader_charges_e": {"C1": -0.13, "C4": 0.3, "C5": -0.17, "N8": -1.33, "C9": 0.58, "C10": 0.05, "N13": -1.57}, "work_function_eV": {"clean": 4.95, "with_it": 4.47}, "d_band_centre_of_the_bonded_atoms_when_clean_eV": -1.33, "largest_move_of_a_slab_atom_Å": 0.34, "wavenumbers_cm-1": "282i 69 135 155 219 231 305 328 334 368 382 446 469 525 587 606 616 661 702 749 834 869 944 970 987 1044 1120 1216 1289 1383 1393 1432 1739 2926 3016 3042 3059 3136 3167", "structure_Å": "C1 0.00 0.00 2.06; H2 0.02 1.01 2.47; H3 0.78 -0.68 2.39; C4 -1.24 -0.53 1.59; C5 -2.49 0.27 1.57; H6 -3.36 -0.39 1.67; H7 -2.49 1.02 2.39; N8 -1.10 -1.78 0.96; C9 0.07 -3.26 1.77; C10 -0.42 -3.39 3.00; H11 0.05 -4.10 3.68; H12 -1.27 -2.81 3.35; N13 0.94 -3.70 0.94; Ni(s) 0.00 -0.39 0.04; Ni(s) -2.78 1.71 0.11; Si(s) -1.77 -2.23 -0.63; Si(s) 0.84 -4.65 -0.58; Ni(s) 2.48 -2.93 0.06"}}, "run_times": ["a search for a fragment's poses with the learned potential PET-MAD (85 atoms): 839 s on 16 vCPUs (Intel Xeon).", "a search for a step's saddles with the learned potential PET-MAD (85 atoms): 1,400 s on 16 vCPUs (Intel Xeon).", "rev-vdW-DF2 search for a saddle and its ends in our DFT code, with the learned potential PET-MAD choosing the steps, 2 runs (85 atoms): 353 to 433 s each on 16 vCPUs (AMD EPYC).", "rev-vdW-DF2 relaxation of a slab in our DFT code (72 atoms): 23 s on 16 vCPUs (AMD EPYC).", "rev-vdW-DF2 single point on a slab in our DFT code, with a search for lower electronic states, 3 runs (72 to 85 atoms): 21 to 588 s each on 16 vCPUs (AMD EPYC, Intel Xeon).", "r²SCAN+rVV10 single point on a slab in our DFT code, with a search for lower electronic states, 2 runs (72 to 85 atoms): 89 to 148 s each on 16 vCPUs (AMD EPYC).", "optB88-vdW single point on a slab in our DFT code, with a search for lower electronic states, 2 runs (72 to 85 atoms): 32 to 46 s each on 16 vCPUs (AMD EPYC).", "RPBE single point on a slab in our DFT code, with a search for lower electronic states, 2 runs (72 to 85 atoms): 26 to 134 s each on 16 vCPUs (AMD EPYC, Intel Xeon).", "searches for saddles and their ends with a learned potential, and not DFT (85 atoms): 15 s on one shared H100.", "rev-vdW-DF2 force constants of an adsorbate by finite differences in our DFT code, 3 runs (85 atoms): 272 to 593 s each on 16 vCPUs (AMD EPYC, Intel Xeon)."]}